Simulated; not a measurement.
{"formula": "Sc5PtIn4", "space_group": "P4/mmm", "property": "orbital make-up of the electronic states", "method": {"name": "r²SCAN, with Löwdin's projections of the states", "program": "our DFT code", "known_error": "In our tests on 61 crystals, our DFT code and VASP agreed within 0.05 eV on a centre and 1 point on a share nine times in ten, but another choice of orbitals often changes a share by 10 to 60% of itself, and typically moves a centre by 0.1 eV, or by 0.3 for an early metal's d and 0.7 for a metal's p."}, "notes": ["Our DFT code projects the states on free atoms' orbitals, made orthogonal by Löwdin's method, and our own script averages over energy, so counts and shares are approximate.", "A shell's centre is the mean energy of the middle 80% of its filled states, over all its element's atoms, and its marks are the means around their 10% and 90% points. Its count includes its share of the bonds, so a formally empty shell has one too.", "Energies are from the Fermi level, and states are counted down to −12 eV, or −17 for Sc 3d, In 5s and In 5p. A shell may have gaps between its marks, so its centre is a mean and needn't be a level. Weight in a distant band can pull a mark far out, and the centre too.", "Densities of states are of both spins, and are converged to about 5%, except beside narrow peaks and in dips. Those at the Fermi level are averaged over about 0.1 eV, so beside a steep edge they take in its tail.", "The rest of the states lies in shells that aren't named, such as most elements' outer s, or in no orbital, as between the atoms. Most metals' empty p shells aren't projected on, so their neighbours' counts and shares take in part of that weight.", "The d shell of Sc is wide enough to take in part of the neighbours' states, so its weight in the filled states and at the Fermi level can be too high.", "These states are calculated without spin–orbit coupling, which would split In 5p and Pt 5d.", "The remaining notes are on the crystal's structure and ground state.", "r²SCAN can give a metal moments that are too large, or that the real one lacks, and can choose the wrong order."], "caution": "The crystal's structure or ground state is in some doubt; see the notes after the results.", "structure": {"cell": {"a": 3.239, "c": 20.501}, "sites": [["Sc", "1a", 0, 0, 0], ["Sc", "2g", 0, 0, 0.21], ["Sc", "2g", 0, 0, 0.4202], ["Pt", "1d", 0.5, 0.5, 0.5], ["In", "2h", 0.5, 0.5, 0.1049], ["In", "2h", 0.5, 0.5, 0.3138]], "relaxed_in": "r²SCAN", "starting_structure": "a calculated one from the Alexandria database"}, "values": {"filled_shells": {"Sc 3d": {"electrons_per_atom": 1.8, "centre_eV": -1.86, "lower_mark_eV": -5.1, "upper_mark_eV": -0.3}, "Pt 5d": {"electrons_per_atom": 9.0, "centre_eV": -4.06, "lower_mark_eV": -5.0, "upper_mark_eV": -2.5}, "In 5s": {"electrons_per_atom": 1.2, "centre_eV": -5.91, "lower_mark_eV": -8.0, "upper_mark_eV": -2.8}, "In 5p": {"electrons_per_atom": 2.5, "centre_eV": -2.54, "lower_mark_eV": -6.2, "upper_mark_eV": -0.7}}, "states_at_the_fermi_level_per_eV_per_atom": 0.59, "mean_states_per_eV_per_atom_in_ranges_from_the_fermi_level": {"−1.5 to 0 eV": 0.58, "−0.3 to 0 eV": 0.53, "0 to 0.3 eV": 0.69, "0 to 1.5 eV": 0.9}, "shares_at_the_fermi_level_percent": {"Sc 3d": 70, "In 5p": 16, "Pt 5d": 4, "In 5s": 2, "the rest": 8}, "states_at_the_fermi_level_per_eV_per_atom_of_its_element": {"Sc 3d": 0.82, "Pt 5d": 0.23, "In 5s": 0.026, "In 5p": 0.23}}, "ground_state": {"method": "r²SCAN", "program": "our DFT code", "energy_above_hull_meV_per_atom": 35, "magnetic_order": "ferrimagnetic", "kind_of_order_is_decided_in_this_method": false}, "notes_on_the_results": {"notes": ["Within 1.5 eV of the Fermi level the density of states, per eV and atom and averaged over about 0.1 eV, is highest (1.28) at +1.30 eV. Within 1.5 eV of the Fermi level it is lowest (0.46) at −0.30 eV.", "The remaining notes are on the crystal's structure and ground state.", "The magnetic order is undecided, since the lowest states are too close to rank with confidence."]}, "run_times": {"this_property": ["Our DFT code, r²SCAN single point with density of states (10 atoms, 363 k-points, 1,600-point k-mesh for the density of states, spin-polarised): 46 s on 16 vCPUs (AMD EPYC)."]}}